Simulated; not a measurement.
{"formula": "C6H4Br2", "space_group": "P2_1/c", "property": "band gap", "method": {"name": "HSE06, without phonons or spin–orbit coupling, but for the values that name the coupling", "program": "dft", "known_error": "In our tests on crystals of molecules or rare-gas atoms, HSE06's gap was 2 to 4.6 eV narrower than our G₀W₀'s and 3.8 narrower than one measured band gap, though 0.3 above one edge of absorption."}, "notes": ["HSE06's band edges were sought on its k-mesh, at points where the ground state's bands lie at or near their edges, and where its own levels pointed to a narrower gap. So a place that symmetry doesn't fix is usually taken from those bands, and is only rough.", "Coordinates of k are in the reciprocal axes of the conventional cell."], "values": {"band_gap_eV": 4.76, "gap_type": "indirect", "valence_top_at": "near k = (0.1, 0.31, −0.28)", "conduction_bottom_at": "near k = (0.5, 0.4, 0)", "least_direct_gap_eV": 4.93, "least_direct_gap_at": "near k = (0.5, 0.4, 0)", "band_gap_with_spin_orbit_eV": 4.76}, "structure": {"cell": {"a": 3.932, "b": 5.664, "c": 14.445, "beta": 98.88}, "sites": [["C", "4e", 0.0022, 0.0695, 0.0929], ["C", "4e", 0.1514, 0.6415, 0.5717], ["C", "4e", 0.1512, 0.7131, 0.4798], ["H", "4e", 0.003, 0.1232, 0.1649], ["H", "4e", 0.2689, 0.622, 0.9638], ["Br", "4e", 0.3626, 0.6616, 0.1708]], "relaxed_in": "r²SCAN+rVV10", "starting_structure": "a measured one from the Crystallography Open Database"}, "ground_state": {"method": "r²SCAN+rVV10", "program": "dft", "energy_above_hull_meV_per_atom": 175, "band_gap_eV": 3.95, "magnetic_order": "none"}, "notes_on_the_results": {"notes": ["Spin–orbit coupling doesn't change the gap in r²SCAN on this structure, and so is taken not to change HSE06's."]}, "run_times": {"this_property": ["HSE06 single point with band energies (24 atoms, 20 k-points, bands at 8 k-points): 15 s on 16 vCPUs (AMD EPYC).", "r²SCAN single point (24 atoms, 30 k-points): 10 s on 4 vCPUs (AMD EPYC).", "r²SCAN single point (24 atoms, 140 k-points): 10 s on 16 vCPUs (AMD EPYC).", "r²SCAN single point with band energies, 2 runs (24 atoms, 30 k-points): 5 s (bands at 19 k-points) and 10 s (bands at 71 k-points) on 16 vCPUs (AMD EPYC).", "r²SCAN+SOC single point with band energies (24 atoms, 30 k-points, with a search for the band edges over many further k-points): 17 s on 16 vCPUs (AMD EPYC).", "Together these used 16 vCPU-minutes.", "Of these, the runs added for a study of the band edges with spin–orbit coupling (methods run: r²SCAN, r²SCAN+SOC) used 12 vCPU-minutes.", "A calculation may also rest on runs that weren't added for it."]}}